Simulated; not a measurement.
{"formula": "In4Te3Se", "space_group": "Pmn2_1", "property": "Bader charges", "method": {"name": "r²SCAN+rVV10, with Bader's analysis of the density", "program": "our DFT code", "known_error": "In our tests on over 100 crystals, our DFT code's and VASP's mean charges of an element differed by 0.01 e in the median, and by about 0.3 e at most, in perchlorates, where our DFT code's match a calculation with all the electrons."}, "notes": ["Sites are numbered by element in the order of the structure's list, and are given only where an element's atoms differ by 0.05 e or more.", "A Bader charge is not an oxidation state: in a salt it's usually smaller, and in an alloy it also counts how the atoms share the space.", "Our own script averages the atoms' charges, and gives any maximum of the density on a bond between two like atoms of a non-metal or metalloid to those atoms.", "The values leave out spin–orbit coupling."], "caution": "The crystal's structure or ground state is in some doubt; see the notes after the results.", "structure": {"cell": {"a": 8.678, "b": 9.759, "c": 6.907}, "sites": [["In", "2a", 0, 0.1079, 0], ["In", "2a", 0, 0.8404, 0.4834], ["In", "4b", 0.1947, 0.3444, 0.4261], ["Te", "2a", 0, 0.8322, 0.8921], ["Te", "4b", 0.2295, 0.2966, 0.8866], ["Se", "2a", 0, 0.0951, 0.3802]], "relaxed_in": "r²SCAN+rVV10", "starting_structure": "a calculated one from the Alexandria database"}, "values": {"mean_charges_e": {"In": 0.71, "Te": -0.66, "Se": -0.89}, "charges_of_unlike_sites_e": {"In1": 0.9, "In2": 0.9, "In3": 0.53}, "mean_basin_volumes_Å3": {"In": 28.5, "Te": 46.0, "Se": 36.5}}, "ground_state": {"method": "r²SCAN+rVV10", "program": "our DFT code", "energy_above_hull_meV_per_atom": 150, "magnetic_order": "none"}, "notes_on_the_results": {"notes": ["The remaining notes are on the crystal's structure and ground state.", "In r²SCAN+rVV10, a gap as narrow as this crystal's is often half the real one, or less."]}, "run_times": {"this_property": ["Our DFT code, r²SCAN+rVV10 single point with Bader charges (16 atoms, 72 k-points): 22 s on 16 vCPUs (AMD EPYC)."]}}